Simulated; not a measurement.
{"reaction": "Se(NEtMe)2 → Se(NHMe)(NEtMe) + C2H4", "what": "Loss of an alkene from NEtMe in bis(ethylmethylamido)selenium, in the gas", "ligands": {"NEtMe": "ethylmethylamido", "NHMe": "methylamido"}, "about": "Each species is calculated as one uncharged molecule in vacuum, in its lowest form found, whatever its form in a real solid, liquid or vapour. Molecules are chosen to fill series, and some have never been made.", "series": ["Loss of an alkene from NEtMe in M(NEtMe)2, in the gas", "Loss of an alkene from X in SeX2, in the gas"], "method": {"program": "The DFT code, in Gaussian basis sets, with all electrons and scalar relativity (X2C).", "structures": "Shapes, conformers and spins were searched with the learned potential OrbMol-v2. The lowest few of each spin were then relaxed in PBE0-D3(BJ), which also gave the harmonic vibrations. That used x2c-TZVPPall on C and H, and the energies' basis on other atoms.", "energies": "Single points on those structures, each with a search for lower electronic states, in x2c-TZVPPall (quadruple zeta from K on) with added diffuse functions, and with no counterpoise correction. Open shells are unrestricted, and so is a singlet where that lowers it. Each species has the spin that is lowest in ωB97M-V, which is the main method. ωB97M(2) is a double hybrid.", "CCSD(T)": "On restricted Hartree–Fock orbitals, in x2c-TZVPPall, plus MP2's change on going to x2c-QZVPPall with added diffuse functions. Hf to Hg instead have cc-pwCVTZ-PP and cc-pwCVQZ-PP, with core potentials. The valence is correlated, with any shells just under it, and the rest is frozen. It isn't extrapolated to a complete basis.", "thermal_terms": "An ideal gas at 1 bar, of rigid rotors with PBE0-D3(BJ)'s unscaled harmonic vibrations. The entropy of modes under about 100 cm⁻¹ is damped by Grimme's formula. Only one conformer counts, so entropies and free energies of floppy molecules are rough. All the methods share these terms, and the spin–orbit shift.", "charges_and_bond_orders": "Intrinsic charges and spin populations come from the DFT code's own form of intrinsic atomic orbitals, and bond orders are Wiberg–Mayer indices in similar orbitals.", "spin_orbit_coupling": "Only degenerate radicals' first-order lowering is counted, from their PBE0 orbitals, or for a free atom from the DFT code's built-in PBE atom."}, "check_against_measurements": "This kind of step is unchecked, as the check had no such case. On 16 measured enthalpies of reductive elimination (of H2, CH4, SiH4 or a halogen, mostly from groups 13 and 14), ωB97M-V is off by a mean of 11 kJ/mol (3.7%), and passes the marks that were set beforehand.", "check_of_the_search": "Of 139 random reactions that were searched again, with 2.5 times the effort and other random starts, 0 of 263 species and 2 of 32 saddles came out over 4 kJ/mol lower. The largest fall in a barrier was 41 kJ/mol (13%). The reaction enthalpies moved by a mean of 0.1 kJ/mol (0.04%). That leaves out 1 whose repeat hadn't ended.", "products_less_reactants": {"enthalpy_at_298_K_kJ_per_mol": {"ωB97M-V": 80.7, "PBE0-D3(BJ)": 93.8, "r²SCAN-D4": 85.6, "ωB97M(2)": 84.4, "CCSD(T)": 79.6}, "agreement": "The 5 values agree on its sign. They span 14 kJ/mol, or 18% of ωB97M-V's.", "its_parts_kJ_per_mol": {"ωB97M-V electronic energy": 90.7, "spin–orbit shift": 0.0, "PBE0-D3(BJ) zero-point energy": -13.3, "heating to 298 K": 3.2}, "PBE0-D3(BJ)_entropy_at_298_K_J_per_mol_K": 168, "ωB97M-V_Gibbs_energy_at_1_bar_kJ_per_mol": {"298 K": 31, "500 K": -5, "700 K": -39}, "D3(BJ)_dispersion's_part_of_PBE0's_value_kJ_per_mol": 13.2}, "barrier": {"path": "One step, in the reactant's spin, in which a hydrogen moves from the alkyl group's second carbon to the ligand's donor atom, whose bond to that group breaks. No other mechanism was searched, and one may be faster.", "search": "It's the lowest found in 40 tries with the learned potential OrbMol-v2, refined in PBE0-D3(BJ). Only the potential's own saddle, which lies close by, was followed downhill to both sides.", "check_against_measurements": "This kind of step is unchecked, as the check had no such case. A check on 9 measured activation energies (of β-hydride elimination from alkyls of B, Al and Ga, and of the decay of SiH4, Si2H6 and GeH4) missed its marks, as only 5 gave a saddle in PBE0. With ωB97M-V added for such saddles, 9 of the same cases give one, and ωB97M-V is off by a mean of 10 kJ/mol (6.3%), and most on Si2H6, whose saddle lies under its products. Its changes between like molecules are 83% off, and too few are clear for a verdict.", "from_the_separate_reactants_to_the_saddle_without_tunnelling": {"enthalpy_at_298_K_kJ_per_mol": {"ωB97M-V": 273.2, "PBE0-D3(BJ)": 258.5, "r²SCAN-D4": 241.9, "ωB97M(2)": 271.2, "CCSD(T)": 264.1}, "agreement": "The 5 values agree on its sign. They span 31 kJ/mol, or 11% of ωB97M-V's.", "its_parts_kJ_per_mol": {"ωB97M-V electronic energy": 288.7, "spin–orbit shift": 0.0, "PBE0-D3(BJ) zero-point energy": -14.8, "heating to 298 K": -0.7}, "PBE0-D3(BJ)_entropy_at_298_K_J_per_mol_K": -5, "ωB97M-V_Gibbs_energy_at_1_bar_kJ_per_mol": {"298 K": 275, "500 K": 275, "700 K": 275}, "D3(BJ)_dispersion's_part_of_PBE0's_value_kJ_per_mol": -2.6}, "saddle_in_PBE0-D3(BJ)": {"imaginary_wavenumber_cm⁻¹": 1091, "breaking": [{"bond": "C–H", "length_Å": 1.708, "order": 0.28}, {"bond": "N–C", "length_Å": 1.547, "order": 0.86}], "forming": [{"bond": "N–H", "length_Å": 1.148, "order": 0.58}], "moving_hydrogen's_intrinsic_charge_e": 0.27, "centre's_intrinsic_charge_e": 0.35, "atoms_Å": "Se 0.000 0.000 0.000; C -2.877 -1.167 0.864; C -2.347 0.075 1.538; N -1.423 0.848 0.717; C -1.135 2.145 1.299; H -2.082 -1.886 0.660; H -3.613 -1.650 1.508; H -3.356 -0.917 -0.084; H -1.884 -0.173 2.506; H -3.181 0.748 1.761; H -0.663 2.063 2.289; H -0.476 2.708 0.640; H -2.071 2.697 1.416; C 0.780 -1.070 3.850; C 0.744 -1.639 2.485; N 1.012 -0.343 1.684; C 2.453 -0.169 1.431; H 1.670 -1.269 4.440; H 0.799 0.178 2.684; H -0.136 -1.147 4.428; H -0.225 -2.012 2.154; H 1.513 -2.364 2.213; H 2.640 0.828 1.038; H 2.975 -0.296 2.381; H 2.812 -0.915 0.721"}}, "rates": {"method": "Transition-state theory for this one path, with no tunnelling or recrossing. It's capped where the step or its reverse would outrun the collisions of hard spheres 5 Å across. It's the forward rate alone, in the high-pressure limit, so a small molecule at a reactor's pressure can be far slower, and a surface far faster. The rates aren't checked against measurements, and an error of 10 kJ/mol changes one 8-fold at 300 °C. The methods share their entropies, whose error can be tenfold too, and isn't in the spread.", "200 °C": {"log10_of_the_rate_per_s": {"ωB97M-V": -17.4, "PBE0-D3(BJ)": -15.8, "r²SCAN-D4": -13.9, "ωB97M(2)": -17.2, "CCSD(T)": -16.4}, "spread_across_methods_in_powers_of_ten": 3.5, "in_ωB97M-V": {"set_by": "the saddle", "ΔH_kJ_per_mol": 273, "log10_of_the_prefactor_of_exp(−ΔH/RT)_per_s": 12.8}}, "300 °C": {"log10_of_the_rate_per_s": {"ωB97M-V": -12.0, "PBE0-D3(BJ)": -10.7, "r²SCAN-D4": -9.2, "ωB97M(2)": -11.8, "CCSD(T)": -11.2}, "spread_across_methods_in_powers_of_ten": 2.9, "in_ωB97M-V": {"set_by": "the saddle", "ΔH_kJ_per_mol": 274, "log10_of_the_prefactor_of_exp(−ΔH/RT)_per_s": 12.9}}, "400 °C": {"log10_of_the_rate_per_s": {"ωB97M-V": -8.2, "PBE0-D3(BJ)": -7.1, "r²SCAN-D4": -5.8, "ωB97M(2)": -8.1, "CCSD(T)": -7.5}, "spread_across_methods_in_powers_of_ten": 2.4, "in_ωB97M-V": {"set_by": "the saddle", "ΔH_kJ_per_mol": 274, "log10_of_the_prefactor_of_exp(−ΔH/RT)_per_s": 13.0}}}, "species": [{"species": "Se(NEtMe)2", "name": "bis(ethylmethylamido)selenium", "formula": "C6H16N2Se", "spin": "singlet", "starts_relaxed": {"by the learned potential": 32, "by DFT, until clearly higher": 3}, "in_PBE0-D3(BJ)": {"bonds_to_the_centre": [{"ligand": "NEtMe", "count": 2, "distances_Å": {"Se–N": 1.828}, "bond_order": 0.93, "relaxed_force_constant_N_per_m": 272, "ligand's_intrinsic_charge_e": -0.22}], "angles_degrees": {"N–Se–N": [110]}, "centre's_charge_e": {"intrinsic": 0.43, "Bader": 0.74}, "dipole_moment_D": 1.84, "highest_filled_level_eV": -6.1, "orbital_gap_eV": 5.86, "zero_point_energy_kJ_per_mol": 581.3, "entropy_at_298_K_J_per_mol_K": 466, "strongest_harmonic_infrared_bands_[cm⁻¹,km/mol]": [[1024, 54], [1240, 58], [2982, 181], [3052, 89], [3131, 67]], "atoms_Å": "Se 0.000 0.000 0.000; C -3.983 0.894 0.155; C -2.694 0.360 0.752; N -1.512 1.006 0.207; C -1.353 2.391 0.595; H -3.970 0.795 -0.932; H -4.836 0.333 0.543; H -4.145 1.945 0.400; H -2.610 -0.707 0.539; H -2.727 0.467 1.848; H -1.316 2.523 1.686; H -0.433 2.786 0.167; H -2.183 2.991 0.215; C 2.378 1.469 1.645; C 1.347 0.674 2.413; N 0.723 -0.389 1.641; C -0.035 -1.299 2.472; H 2.860 2.190 2.308; H 3.144 0.808 1.236; H 1.929 2.014 0.815; H 0.592 1.350 2.845; H 1.837 0.186 3.265; H -0.465 -2.088 1.856; H 0.631 -1.758 3.210; H -0.850 -0.805 3.021"}}, {"species": "Se(NHMe)(NEtMe)", "name": "(ethylmethylamido)(methylamido)selenium", "formula": "C4H12N2Se", "spin": "singlet", "starts_relaxed": {"by the learned potential": 40, "by DFT, until clearly higher": 3}, "in_PBE0-D3(BJ)": {"bonds_to_the_centre": [{"ligand": "NHMe", "count": 1, "distances_Å": {"Se–N": 1.825}, "bond_order": 0.95, "relaxed_force_constant_N_per_m": 274, "ligand's_intrinsic_charge_e": -0.22}, {"ligand": "NEtMe", "count": 1, "distances_Å": {"Se–N": 1.837}, "bond_order": 0.92, "relaxed_force_constant_N_per_m": 263, "ligand's_intrinsic_charge_e": -0.22}], "angles_degrees": {"N–Se–N": [109]}, "centre's_charge_e": {"intrinsic": 0.44, "Bader": 0.74}, "dipole_moment_D": 2.12, "highest_filled_level_eV": -6.26, "orbital_gap_eV": 5.93, "zero_point_energy_kJ_per_mol": 433.9, "entropy_at_298_K_J_per_mol_K": 415, "strongest_harmonic_infrared_bands_[cm⁻¹,km/mol]": [[518, 118], [2949, 57], [2984, 48], [3011, 82], [3055, 75]], "atoms_Å": "Se 0.000 0.000 0.000; C -2.622 1.081 -0.261; N -1.204 1.359 -0.190; H -3.141 1.937 -0.702; H -2.781 0.221 -0.912; H -3.086 0.863 0.708; H -0.976 2.162 0.376; C 1.491 0.605 2.833; C 0.082 0.055 2.816; N -0.211 -0.769 1.655; C -1.399 -1.577 1.837; H 1.662 1.163 3.755; H 2.218 -0.206 2.777; H 1.669 1.273 1.990; H -0.648 0.876 2.916; H -0.065 -0.583 3.694; H -1.596 -2.150 0.933; H -1.238 -2.276 2.664; H -2.294 -0.983 2.073"}}, {"species": "C2H4", "name": "ethylene", "formula": "C2H4", "smiles": "C=C", "spin": "singlet"}], "run_times": ["search over shapes, conformers and spins, with the learned potential OrbMol-v2, 3 runs (6 to 25 atoms): 14 to 109 s each on 4 vCPUs (AMD EPYC, Intel Xeon).", "PBE0-D3(BJ) relaxations and vibrations, in the DFT code, 2 runs (19 to 25 atoms): 300 to 485 s each on 8 vCPUs (AMD EPYC).", "single points in four functionals, with PBE0's charges and bond orders, in the DFT code, 3 runs (19 to 25 atoms): 120 to 196 s each on 8 vCPUs (AMD EPYC).", "PBE0-D3(BJ) relaxations and vibrations, in the DFT code (6 atoms): 10 s on 4 vCPUs (AMD EPYC).", "single points in four functionals, with PBE0's charges and bond orders, in the DFT code (6 atoms): 17 s on 4 vCPUs (AMD EPYC).", "CCSD(T) in a triple-zeta basis, and MP2 in a quadruple-zeta one, in the DFT code, 2 runs (25 atoms): 23 to 24 s each on one H200.", "CCSD(T) in a triple-zeta basis, and MP2 in a quadruple-zeta one, in the DFT code (19 atoms): 371 s on 16 vCPUs (AMD EPYC).", "CCSD(T) in a triple-zeta basis, and MP2 in a quadruple-zeta one, in the DFT code (6 atoms): 5 s on 4 vCPUs (AMD EPYC).", "search for the saddle point, with the learned potential OrbMol-v2 (25 atoms): 825 s on 4 vCPUs (AMD EPYC).", "PBE0-D3(BJ) saddle search and vibrations, in the DFT code (25 atoms): 156 s on 8 vCPUs (AMD EPYC)."]}